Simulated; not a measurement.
{"formula": "TlAgRuF6", "space_group": "C2", "property": "relaxed structure and formation energy", "method": {"name": "r²SCAN", "program": "our DFT code", "known_error": "On oxides and halides in our tests, it missed measured formation enthalpies by 0.07 eV per atom and volumes by 1% on average. Its competing phases and elements may have used any of our builds. Put on one zero, their energies agreed within 0.13 meV per atom in nine of ten, but about one magnetic run in fifty ended in another state."}, "notes": ["A learned potential took the relaxation's first steps, and DFT finished it. No distortion of lower symmetry was looked for, except any that an order of spins or orbitals brings, so the crystal may be unstable against one.", "The values with spin–orbit coupling rest on a further run, with no atom moved and the spins started along c. All the others leave it out. In our tests on six compounds, our DFT code and VASP differed by 0.01 eV per atom on average in the coupling's effect on the formation energy.", "The hull is built from a list of measured and predicted phases of these elements, in the same method. Most of those were relaxed by a learned potential and then loosely by DFT, which in a few left the potential's cell as it was.", "In our tests the cohesive energies of 22 transition metals missed by 0.4 eV per atom on average, and a compound carries its elements' errors in proportion.", "Without spin–orbit coupling, which lowers free atoms of Tl, Pb, Bi and Po, the cohesive energy is too high.", "A label such as F1 counts that element's sites, in the structure's order.", "The formation energy is relative to hcp Tl, fcc Ag, hcp Ru and F₂ molecules.", "Our list of phases has no other structure of this formula, so none was compared.", "Its gap is called direct or indirect in the zone of the magnetic cell, which is twice as large as the crystal's primitive cell and folds its bands.", "The magnetic orders were compared without spin–orbit coupling, which is strong on Ru, and can change which is lowest.", "r²SCAN can choose the wrong magnetic order, or give one to a crystal that really has none."], "caution": "Some of these results are doubtful; see the notes after them.", "values": {"formation_energy_eV_per_atom": -1.839, "energy_above_hull_meV_per_atom": 29, "cohesive_energy_eV_per_atom": 3.68, "band_gap_eV": 0.68, "gap_is_direct": false, "least_direct_gap_eV": 0.71, "density_g_per_cm3": 5.37, "volume_Å3_per_atom": 18.12, "magnetic_order": "antiferromagnetic", "kind_of_order_is_decided_in_this_method": true, "net_moment_μB_per_formula_unit": 0.0, "formation_energy_with_spin_orbit_eV_per_atom": -1.817, "band_gap_with_spin_orbit_eV": 0.61, "dimensions_of_bonding": 3, "is_polar": true, "nearest_neighbours_Å": {"Ru–F": 1.92, "Ag–F": 2.39, "Tl–F": 2.73}, "neighbours": {"Tl": "6 F (2 at 2.73, 2 at 2.78 and 2 at 2.79 Å) [TlF₆ octahedron, angles 77 to 109°]", "Ag": "6 F (2 at 2.39, 2 at 2.48 and 2 at 2.49 Å)", "Ru": "6 F (4 at 1.92 and 2 at 1.95 Å) [RuF₆ octahedron, angles 85 to 93°]", "F1": "1 Ru at 1.92 Å, 1 Ag at 2.49 Å and 1 Tl at 2.78 Å", "F2": "1 Ru at 1.92 Å, 1 Ag at 2.48 Å and 1 Tl at 2.73 Å", "F3": "1 Ru at 1.95 Å, 1 Ag at 2.39 Å (Ru–F–Ag 104°) and 1 Tl at 2.79 Å"}, "shortest_distances_of_other_pairs_Å": {"Ag–Ru": 3.43, "Tl–Ag": 3.9}, "lowest_mixture_of_other_formulas": [{"formula": "Ag2RuF6", "space_group": "P4_2/mnm", "share_of_atoms": 0.5, "formation_energy_eV_per_atom": -1.669, "structure_is_from": "OQMD"}, {"formula": "Tl2RuF6", "space_group": "P-3m1", "share_of_atoms": 0.5, "formation_energy_eV_per_atom": -2.069, "structure_is_from": "OQMD"}], "energy_above_that_mixture_meV_per_atom": 29}, "structure": {"cell": {"a": 6.349, "b": 9.665, "c": 5.32, "beta": 92.32}, "sites": [["Tl", "2a", 0, 0, 0], ["Ag", "2b", 0, 0.7053, 0.5], ["Ru", "2b", 0, 0.3403, 0.5], ["F", "4c", 0.1394, 0.4862, 0.6859], ["F", "4c", 0.1496, 0.199, 0.6885], ["F", "4c", 0.2328, 0.3327, 0.272]], "relaxed_in": "r²SCAN", "before_relaxation": {"source": "a calculated one from the Alexandria database", "space_group": "P312", "cell": {"a": 6.137, "c": 5.31}, "sites": [["Tl", "1a", 0, 0, 0], ["Ag", "1d", "1/3", "2/3", 0.5], ["Ru", "1f", "2/3", "1/3", 0.5], ["F", "6l", 0.4047, 0.0624, 0.7036]]}}, "notes_on_the_results": {"notes": ["The crystal's relaxation began in space group P312 with 9 atoms in the primitive cell, and didn't keep that symmetry.", "Through its 6 F, Tl shares corners with 6 Ag and 6 Ru. Through its 6 F, Ag shares edges with 3 Ru, and corners with 6 Tl. Through its 6 F, Ru shares edges with 3 Ag, and corners with 6 Tl.", "Without a U, the gap in r²SCAN of a compound with moments on an open d shell can be several times too narrow."]}, "run_times": {"relaxation_and_ground_state": ["The learned potential PET-MAD, first guess at the structure, which DFT may not use (9 atoms): 11 s on 4 vCPUs (AMD EPYC).", "Our DFT code, r²SCAN single point, 8 runs: from 9 s (9 atoms, 80 k-points, light settings) to 29 s (18 atoms, 40 k-points, spin-polarised, light settings) on 4 vCPUs (Intel Xeon), summing to 2.5 min.", "Our DFT code, r²SCAN single point, 4 runs (spin-polarised, light settings): from 11 s (18 atoms, 48 k-points) to 48 s (36 atoms, 32 k-points) on 16 vCPUs (Intel Xeon), summing to 2.0 min.", "Our DFT code, r²SCAN relaxation, 5 runs (spin-polarised): from 17 s (9 atoms, 288 k-points, 2 steps) to 3.2 min (18 atoms, 144 k-points, 22 steps) on 16 vCPUs (Intel Xeon), summing to 5.2 min.", "Our DFT code, r²SCAN single point with band energies, 3 runs (18 atoms, spin-polarised): from 28 s (45 k-points, bands at 12 k-points) to 72 s (144 k-points, bands at 112 k-points) on 16 vCPUs (Intel Xeon), summing to 2.4 min.", "Our DFT code, r²SCAN+SOC single point with band energies (18 atoms, 45 k-points, bands at 12 k-points): 24 s on 16 vCPUs (Intel Xeon).", "Together these used 2.8 vCPU-hours."]}}